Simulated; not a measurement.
{"formula": "Cs2CePd3F12", "space_group": "R-3m", "property": "refractive index and optical absorption", "method": {"name": "r²SCAN by independent particles, moved to HSE06's gap, without excitons, local fields, phonons or spin–orbit coupling", "program": "dft", "known_error": "In our tests on 54 crystals with direct gaps over 1.2 eV, it missed the refractive index measured below the gap by 3% on average, while Abbe numbers were about a quarter too high, and absorption near the edge was often only half the measured."}, "notes": ["If this gap lies between the filled and the empty d levels of Pd, excitations within that shell can absorb light far below it.", "The onsets share the error of HSE06's gap. In our three tests on gaps that end in an empty f level, HSE06 without spin–orbit coupling lay 0 to 1.1 eV above the measured optical gap.", "Coordinates of k are in the reciprocal axes of the conventional cell.", "The remaining notes are on the crystal's structure and ground state.", "In our tests on compounds of Rh, Ir, Pd, Pt or Au with oxygen or a halogen, the gap in r²SCAN was typically 30 to 50% narrower than HSE06's, which may itself be too wide."], "caution": "Some of these results are doubtful; see the notes after them.", "structure": {"cell": {"a": 6.842, "c": 24.776}, "sites": [["Cs", "6c", 0, 0, 0.38], ["Ce", "3a", 0, 0, 0], ["Pd", "9d", 0.5, 0, 0.5], ["F", "18h", 0.1396, 0.8604, 0.1969], ["F", "18h", 0.1528, 0.8472, 0.9526]], "relaxed_in": "r²SCAN", "starting_structure": "a calculated one from the Alexandria database"}, "values": {"refractive_index_at_long_wavelengths": 1.68, "electronic_permittivity": 2.84, "refractive_index_at_589_nm": 1.74, "refractive_index_at_589_nm_by_polarisation": {"across c": 1.81, "along c": 1.58}, "birefringence_at_long_wavelengths": 0.182, "birefringence_at_589_nm": 0.231, "abbe_number": 14, "onset_of_direct_absorption_at_1_per_μm_eV": 3.19, "onset_above_band_gap_eV": 0.08, "onset_of_direct_absorption_at_10_per_μm_eV": 3.35, "direct_absorption_at_589_nm_per_μm": 0, "efficiency_of_an_ideal_solar_cell_0.5_μm_thick_by_direct_absorption_percent": 2.7}, "ground_state": {"method": "r²SCAN", "program": "dft", "energy_above_hull_meV_per_atom": 92, "magnetic_order": "none"}, "notes_on_the_results": {"notes": ["Every transition is moved up by 1.81 eV, which makes the least direct gap 3.19 eV, as in HSE06. The band gap in HSE06 is 3.11 eV, and without phonons nothing is absorbed between the two.", "The transition across r²SCAN's least direct gap, at a point near k = (0.14, 0, 1.5), is forbidden or nearly so: its Kane energy 2|p|²/m is under 0.01 eV. No transition at that point up to 3.0 eV higher has a mean Kane energy of 1 eV.", "The polarisations' onsets lie close together: their spread, from where one reaches 1 per μm to where all do, is 0.03 eV.", "Up to 10 eV, the mean ε₂, smoothed by 0.1 eV, has 6 peaks, of which the lowest in energy and the most prominent are 0.69 at 3.3 eV, 3.5 at 4.3 eV, 2.0 at 7.1 eV and 3.4 at 8.5 eV.", "Sunlight (AM1.5G) offers 1.3 mA/cm² above the band gap of 3.11 eV, of which a film 500 nm thick on a mirror, with no reflection at its front, absorbs 1.0 by direct transitions. With only the radiative loss of a perfect absorber with that gap, a film's efficiency would be 2.7%. That is as uncertain as the absorption near the edge.", "The shift exceeds the gap that it corrects, so the strength of the absorption near the edge is uncertain. r²SCAN misplaces the f levels of Ce, so the transitions from or to them are unreliable.", "Spin–orbit coupling, which is left out, narrows the band gap by 0.07 eV, and may move the onsets by as much."]}, "run_times": {"this_property": ["HSE06 single point with band energies (18 atoms, 4×4×4 k-mesh, bands at 2 k-points): 3.5 min on 16 vCPUs (Intel Xeon).", "r²SCAN single point with independent-particle optics (18 atoms, 4×4×4 k-mesh, 177 bands, k·p interpolation between the k-points): 2.4 min on 4 vCPUs (Intel Xeon).", "r²SCAN single point with independent-particle optics (18 atoms, 4×4×4 k-mesh, 1 k-point for the optics, 52 empty bands): 72 s on 4 vCPUs (Intel Xeon).", "Together these used 70 vCPU-minutes."]}}